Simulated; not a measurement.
{"formula": "Ag2Zn2F7", "space_group": "Fd-3m", "property": "surface energy and work function", "of": {"face": "(1 1 0)", "termination": "half a plane of F, with half a plane of AgZn at 0.32 Å, half a plane of F at 0.65 Å and AgZnF3 at 2.16 Å beneath it as cut"}, "method": {"name": "r²SCAN on a slab", "program": "dft", "known_error": "In our r²SCAN tests on four faces of Fe and Ni, work functions were 0.25 to 1.0 eV too low, and Fe's mean surface energy matched measurement; other magnets' are untested."}, "notes": ["The slab was started in the crystal's magnetic order, and no other was tried at the face.", "The surface stress is rough: in our test on one face of a metal, it went from 0.8 to 1.9 N/m with the mesh and the thickness.", "The moments are sizes, for each element's outermost atoms, however deep those lie. Each is within a sphere whose radius is about 0.4 of its atom's shortest bond, so a change in that bond at the face changes the value by that alone.", "The cut isn't flat, but goes round some atoms.", "The cut breaks 10.5 Ag–F (2.25 to 2.54 Å) and 7.9 Zn–F (2.02 Å) bonds per nm², for the two new faces together.", "The slab is bare and stoichiometric. A learned potential (PET-OMat) chose its cut and starting positions, from which r²SCAN relaxed it, with its middle held. A reconstruction may have been missed, and no other thickness was tried.", "The remaining notes are on the crystal's structure and ground state.", "Without a U, r²SCAN can turn an insulating oxide or halide with moments into a metal.", "r²SCAN can give a metal moments that are too large, or that the real one lacks, and can choose the wrong order."], "caution": "Some of these results are doubtful; see the notes after them.", "structure": {"origin_choice": 2, "cell": {"a": 10.372}, "sites": [["Ag", "16c", 0, 0, 0], ["Zn", "16d", 0.5, 0.5, 0.5], ["F", "8a", 0.125, 0.125, 0.125], ["F", "48f", 0.4193, 0.125, 0.125]], "relaxed_in": "r²SCAN", "starting_structure": "a calculated one from the Alexandria database", "slab": {"atoms": 66, "thickness_A": 11.0, "surface_cell": {"a": 7.33, "b": 10.37, "gamma": 90.0}}}, "values": {"surface_energy_J_per_m2": 0.52, "work_function_eV": 7.09, "tensile_surface_stress_averaged_over_directions_N_per_m": 1.4, "outer_atoms_move_out_from_slab_middle_A": {"F": -0.2}, "moment_within_spheres_of_topmost_atoms_μB": {"Ag": 0.14}, "their_moment_within_spheres_in_the_crystal_μB": {"Ag": 0.33}}, "ground_state": {"method": "r²SCAN", "program": "dft", "energy_above_hull_meV_per_atom": 11, "magnetic_order": "ferromagnetic"}, "notes_on_the_results": {"notes": ["Relaxed in a learned potential, the crystal itself gains a little by distorting, which may have lowered this surface energy by up to 0.02 J/m².", "Another cut of this face gives 0.64 J/m².", "The remaining notes are on the crystal's structure and ground state.", "The Ag ions lie on a symmetry axis and, by a rough count from the net moment, may have their d level partly filled, and no run started from a Jahn–Teller distortion that alternates from ion to ion. So r²SCAN could have missed a gap that needs such a distortion, or an order of the orbitals or charges.", "The ground state's Fermi level lies about 0.2 eV below a gap of about 2.7 eV, with 2 holes between them for every 22 atoms."]}, "run_times": {"this_property": ["The learned potential PET-OMat, first guess at the structure, which DFT may not use (22 atoms): 8 s on 4 vCPUs (AMD EPYC).", "The learned potential PET-OMat, screening and relaxations of candidate slabs, 4 runs: from 2.6 min (at most 96 atoms, 1 face) to 3.5 min (at most 96 atoms, 4 faces) on 16 vCPUs, summing to 13 min.", "r²SCAN relaxation in a fixed cell, 5 runs (spin-polarised, cell with vacuum): from 45 s (44 atoms, 25 k-points, 5 steps) to 4.3 min (66 atoms, 20 k-points, 6 steps) on 16 vCPUs (AMD EPYC), summing to 13 min.", "r²SCAN single point, 8 runs (spin-polarised): from 48 s (44 atoms, 64 k-points, cell with vacuum) to 4.3 min (66 atoms, 48 k-points, cell with vacuum) on 16 vCPUs, summing to 20 min.", "Together these used 12 vCPU-hours.", "These runs were for 5 cuts of its faces together."]}}